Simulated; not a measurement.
{"formula": "Zn3GaB6PO12", "space_group": "R3m", "property": "effective masses", "method": {"name": "r²SCAN without spin–orbit coupling or phonons, as the bare bands' conductivity masses, averaged over each edge's carriers at 300 K", "program": "The DFT code and BoltzTraP2 26.3.1", "known_error": "We have no test on bands as narrow as its holes', whose masses depend strongly on the functional, and whose real carriers often hop as small polarons, while in our tests the electrons' masses of 12 semiconductors were 8% off HSE06's."}, "notes": ["A carrier's mass is the harmonic mean over directions.", "The distance to the next band is the least at one k-point, among the states within 0.1 eV of the edge.", "The remaining notes are on the crystal's structure and ground state.", "The gap in r²SCAN is typically 20 to 30% too narrow, by our tests."], "values": {"electron_mass_mₑ": 0.61, "electron_masses_by_direction_mₑ": {"in the ab plane": 0.73, "along c": 0.45}, "electron_density_of_states_mass_mₑ": 0.59, "effective_density_of_conduction_states_at_300_K_per_cm3": 1.1e+19, "conduction_bottom_at": "Γ", "distance_to_the_next_conduction_band_eV": 1.12, "hole_mass_mₑ": 3.5, "hole_masses_by_direction_mₑ": {"in the ab plane": 2.5, "along c": 16}, "hole_density_of_states_mass_mₑ": 14, "effective_density_of_valence_states_at_300_K_per_cm3": 1.3e+21, "valence_top_at": "Γ", "distance_to_the_next_valence_band_eV": 0.0}, "structure": {"cell": {"a": 10.799, "c": 6.58}, "sites": [["Zn", "9b", 0.1115, 0.8885, 0], ["Ga", "3a", 0, 0, 0.4594], ["B", "18c", 0.0835, 0.4147, 0.2781], ["P", "3a", 0, 0, 0.1196], ["O", "9b", 0.0917, 0.9083, 0.5885], ["O", "9b", 0.1906, 0.8094, 0.1999], ["O", "18c", 0.0501, 0.3821, 0.494]], "relaxed_in": "r²SCAN", "starting_structure": "a calculated one from the Materials Project"}, "ground_state": {"method": "r²SCAN", "program": "dft", "energy_above_hull_meV_per_atom": 0, "magnetic_order": "none"}, "notes_on_the_results": {"notes": ["Two bands meet at the valence top."]}, "run_times": {"this_property": ["r²SCAN single point with band energies, 6 runs (23 atoms, 54 k-points): from 10 s (bands at 44 k-points) to 41 s (bands at 320 k-points) on 16 vCPUs (AMD EPYC), summing to 2.2 min.", "r²SCAN single point with band energies (23 atoms, 54 k-points, bands at 1 k-point): 13 s on 4 vCPUs (AMD EPYC).", "BoltzTraP2, band interpolation and Boltzmann transport (23 atoms, 3 bands, 554 irreducible k-points): 15 s on 4 vCPUs (Intel Xeon).", "Together these used 37 vCPU-minutes."]}}